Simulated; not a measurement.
{"material": "amorphous SiO₂/largely crystalline HfO₂ with an oxide layer of 75% Y and 25% Ti", "family": "dipole layers between amorphous silica and largely crystalline hafnia", "design": {"dopant": "Ti", "codopant": "Y", "share": 75}, "added_cations_1e14_per_cm2": {"Ti": 1.81, "Y": 5.44}, "method": "Learned potentials made this structure. NEP89 quenched the two films, and PET-MAD relaxed them, and then, with every mass set to 25 u, melted the middle of the stack at 5000 K, held it at 3200 K for 4.5 ps, cooled it to 1400 K in 9 ps and then to 100 K, and relaxed it. r²SCAN at 500 eV (PAW, Γ point, dipole correction) then relaxed it for up to 12 steps, towards 0.12 eV/Å. Atoms tagged 0 stayed where the potentials put them, and those tagged 2 moved as one body. The undoped stacks' and crystalline oxides' values were calculated beforehand in the DFT code, with the same PAW files. A threshold shift is the vacuum step of a blank, which is the same stack with a layer of HfO₂, less this stack's.", "check_against_measurements": "This method missed its check: for six elements, differences between mean shifts were 0.32 V off, where 0.25 was allowed and predicting no change gives 0.44. That supports a large change's direction, and not its size. The other quantities are unchecked. Measured with Ti alone, in other stacks: about +0.25 V for 1 nm of its oxide (Maeng et al., Applied Physics Letters 96, 082905, 2010). Measured with Y alone, in other stacks: −0.14 V for 0.1 nm of its oxide, and −0.22 V for 0.7 nm (Zheng et al., IEEE Transactions on Electron Devices, 2022).", "limits": "There is no silicon channel, gate metal or fixed charge, and the layer was put at the interface by hand. The potentials have no explicit long-range electrostatics. PET-MAD's energies favour large dipoles more than r²SCAN's do, so it probably exaggerates differences between layers. The slab's free faces can set its gap. The melt's height is fixed by an assumed volume for each oxide, which the added thickness mostly repeats.", "note": "This is one small glass. Its step scatters from glass to glass by 0.6 to 1.2 V, depending on the layer, so only the mean of many is a prediction. A state's shares are as the DFT code divides it among the atoms, and another division would give other shares.", "zero_of_the_shifts": "The blank only adds HfO₂ to HfO₂, which should shift nothing, yet its vacuum step lies 0.26 ± 0.05 V from that of the stack with no layer, for an unknown cause. So the zero of these shifts is unsure by about that much, and those from the blank were mostly more negative than the measured ones. This layer's mean shift is negative from the blank and positive from the stack with no layer, so the calculation doesn't show which way it moves a threshold.", "threshold_shift_of_all_cells_V": {"mean": -0.217, "standard_error": 0.07, "cells": 128, "mean_from_the_stack_with_no_layer": 0.047}, "r2SCAN": {"vacuum_step_hafnia_less_silica_eV": -0.858, "slab_gap_eV": 3.807, "highest_filled_state_shares": {"Si": 0.0, "O": 0.93, "Hf": 0.02, "Y": 0.04, "Ti": 0.0}, "lowest_empty_state_shares": {"Si": 0.0, "O": 0.24, "Hf": 0.09, "Y": 0.03, "Ti": 0.64}, "threshold_shift_V": -0.546, "largest_force_left_eV_per_angstrom": 0.107, "dopants": {"Ti": {"effective_coordination_number": 4.2, "oxygen_bond_angstrom": 1.843, "share_of_its_oxygens_on_Si": 0.0, "share_of_its_oxygens_on_Hf": 0.89}, "Y": {"effective_coordination_number": 5.13, "oxygen_bond_angstrom": 2.268, "share_of_its_oxygens_on_Si": 0.32, "share_of_its_oxygens_on_Hf": 0.6}}, "Si_O_Si_bridges": 46, "oxygens_on_one_Si": 5, "O_O_bonds": 0}, "structure_from_the_learned_potentials": {"cell_angstrom": [10.5, 10.5, 29.0], "elements": "Si O Si O O Si Si O Si O O O O Si O Si O O O O Si O Si O O Si Si Si O O O O Si O O Si O O O Si O O O Si O Si O O O O O O O Si Si O O O O O O O Si Si Si O Si O O Si O O O Hf O O O Hf Hf O Hf O O O O O O O O O O Hf O O O Hf O O O Hf O O O O O Hf O O O Hf O Hf O Hf Hf O Hf O O O O O Hf Hf O Hf Hf O O O Hf O Hf Hf O O Hf O O O Hf O Hf Hf Y Y O Y O O O O Y O O O O O O O Y Y Ti O Ti", "tags": "000011000110111111111010000111101010110101001101010011001110000000001100122111212212122122211111112122112221221221221211122211112212211221222111111111111111111111111", "positions_angstrom": [[4.75, 7.036, 8.581], [2.42, 5.132, 5.835], [0.911, 1.338, 6.1], [9.968, 1.146, 5.331], [8.623, 0.638, 11.956], [7.328, 5.637, 9.249], [4.015, 5.354, 6.213], [6.361, 6.863, 8.791], [9.177, 10.267, 5.764], [9.885, 7.887, 9.21], [6.106, 0.33, 11.87], [8.077, 5.046, 7.934], [2.205, 3.853, 12.495], [4.531, 0.325, 11.197], [6.357, 4.598, 10.049], [1.178, 8.561, 11.408], [3.17, 4.572, 10.17], [8.172, 8.489, 11.208], [4.703, 1.07, 9.705], [1.696, 8.754, 9.864], [1.819, 4.736, 9.301], [4.184, 5.686, 7.822], [4.041, 7.816, 11.519], [8.884, 2.545, 8.046], [4.571, 6.675, 5.425], [6.017, 2.934, 6.188], [1.333, 4.062, 6.429], [7.296, 1.233, 11.193], [2.532, 8.296, 12.266], [6.889, 5.248, 12.595], [4.259, 9.315, 10.802], [9.097, 10.41, 7.404], [0.696, 3.607, 11.808], [2.568, 8.235, 5.444], [3.583, 0.886, 12.375], [8.727, 3.839, 7.073], [0.567, 9.98, 11.947], [7.211, 1.088, 9.578], [7.56, 3.459, 5.983], [9.205, 7.463, 10.601], [10.188, 4.301, 6.435], [7.164, 2.758, 11.648], [1.618, 2.688, 5.594], [0.97, 7.788, 8.797], [1.529, 6.285, 8.958], [10.162, 0.72, 11.397], [4.386, 8.223, 7.521], [0.42, 2.024, 11.931], [6.209, 0.022, 7.44], [9.981, 0.729, 9.81], [0.701, 8.116, 7.262], [10.209, 9.089, 5.244], [0.684, 4.094, 10.268], [3.454, 4.669, 11.748], [6.171, 10.5, 5.81], [0.667, 1.459, 7.7], [8.484, 6.036, 10.322], [4.772, 3.754, 12.082], [4.108, 7.056, 10.059], [5.818, 1.536, 5.348], [7.659, 10.104, 5.234], [1.819, 3.884, 7.95], [4.148, 8.184, 5.898], [5.887, 1.155, 8.55], [1.2, 8.951, 5.958], [4.926, 4.071, 5.795], [9.696, 1.158, 8.29], [5.078, 9.391, 5.309], [10.055, 4.416, 12.539], [6.316, 4.133, 11.606], [1.77, 10.483, 5.97], [5.759, 2.565, 7.759], [6.804, 7.904, 20.129], [4.311, 2.503, 23.342], [0.311, 9.507, 21.753], [7.303, 6.066, 18.368], [9.028, 7.842, 16.659], [5.46, 9.407, 19.482], [6.977, 7.753, 22.239], [10.084, 4.846, 18.472], [4.314, 6.002, 23.341], [3.168, 0.754, 23.764], [0.964, 2.377, 17.706], [5.61, 7.752, 23.711], [4.433, 6.105, 16.614], [0.313, 6.005, 21.753], [5.562, 9.506, 21.755], [9.256, 9.801, 18.881], [0.358, 4.253, 23.708], [8.087, 2.503, 21.95], [8.09, 6.003, 21.948], [4.313, 4.114, 16.992], [6.689, 9.28, 17.92], [9.851, 7.425, 19.542], [4.454, 4.616, 19.054], [5.711, 6.058, 19.606], [8.698, 3.525, 16.661], [3.218, 8.267, 15.546], [8.418, 4.253, 23.761], [0.818, 6.052, 19.554], [5.559, 2.504, 21.755], [3.17, 7.754, 23.763], [5.342, 3.403, 15.39], [1.79, 7.777, 20.132], [0.308, 2.502, 21.75], [9.563, 2.502, 23.338], [3.167, 4.254, 23.766], [6.069, 8.63, 15.016], [5.609, 4.252, 23.711], [9.566, 9.502, 23.342], [6.076, 0.797, 19.922], [9.562, 6.002, 23.338], [0.361, 0.754, 23.71], [8.184, 4.124, 18.488], [1.726, 4.253, 22.237], [2.84, 9.504, 21.951], [5.686, 10.087, 16.269], [5.562, 6.003, 21.754], [4.231, 9.829, 17.856], [8.978, 2.596, 19.459], [1.774, 6.217, 17.739], [8.42, 0.755, 23.766], [4.313, 9.504, 23.34], [6.976, 0.753, 22.24], [1.781, 1.165, 14.993], [0.505, 9.366, 19.549], [8.295, 8.086, 18.456], [4.18, 0.592, 15.431], [2.837, 2.504, 21.952], [2.84, 6.002, 21.951], [5.395, 2.654, 19.509], [5.61, 0.755, 23.712], [1.726, 0.753, 22.236], [3.034, 7.783, 17.545], [10.115, 5.589, 15.073], [8.088, 9.504, 21.957], [1.728, 7.753, 22.237], [6.763, 4.202, 20.149], [8.419, 7.75, 23.765], [0.36, 7.755, 23.709], [6.975, 4.253, 22.237], [1.5, 4.198, 20.157], [8.622, 5.047, 13.651], [0.397, 2.546, 19.589], [7.153, 8.878, 12.992], [0.581, 4.234, 16.578], [7.033, 0.972, 15.806], [4.662, 6.969, 14.614], [2.701, 3.75, 15.902], [1.638, 9.288, 17.833], [0.078, 7.379, 11.569], [7.882, 3.373, 14.305], [2.514, 0.882, 17.189], [3.662, 6.132, 12.384], [5.251, 7.94, 12.618], [4.402, 7.561, 19.108], [3.95, 2.266, 18.182], [8.365, 7.159, 13.892], [0.416, 8.636, 14.521], [1.318, 0.74, 20.028], [3.507, 2.323, 14.216], [2.196, 9.775, 14.168], [7.14, 2.768, 15.838], [6.395, 3.179, 17.767], [9.765, 7.437, 15.105]]}, "structure_after_r2SCAN": {"cell_angstrom": [10.5, 10.5, 29.0], "elements": "Si O Si O O Si Si O Si O O O O Si O Si O O O O Si O Si O O Si Si Si O O O O Si O O Si O O O Si O O O Si O Si O O O O O O O Si Si O O O O O O O Si Si Si O Si O O Si O O O Hf O O O Hf Hf O Hf O O O O O O O O O O Hf O O O Hf O O O Hf O O O O O Hf O O O Hf O Hf O Hf Hf O Hf O O O O O Hf Hf O Hf Hf O O O Hf O Hf Hf O O Hf O O O Hf O Hf Hf Y Y O Y O O O O Y O O O O O O O Y Y Ti O Ti", "tags": "000011000110111111111010000111101010110101001101010011001110000000001100122111212212122122211111112122112221221221221211122211112212211221222111111111111111111111111", "positions_angstrom": [[4.75, 7.036, 8.581], [2.42, 5.132, 5.835], [0.911, 1.338, 6.1], [9.968, 1.146, 5.331], [8.58, 0.678, 11.956], [7.324, 5.638, 9.251], [4.015, 5.354, 6.213], [6.361, 6.863, 8.791], [9.177, 10.267, 5.764], [9.875, 7.831, 9.16], [6.052, 0.391, 11.839], [8.077, 5.046, 7.934], [2.179, 3.91, 12.465], [4.488, 0.355, 11.148], [6.344, 4.607, 10.051], [1.151, 8.617, 11.411], [3.182, 4.588, 10.154], [8.144, 8.574, 11.081], [4.674, 1.093, 9.665], [1.645, 8.794, 9.854], [1.832, 4.752, 9.286], [4.184, 5.686, 7.822], [4.022, 7.861, 11.484], [8.884, 2.545, 8.046], [4.571, 6.675, 5.425], [6.017, 2.934, 6.188], [1.333, 4.062, 6.429], [7.256, 1.294, 11.196], [2.525, 8.342, 12.228], [6.825, 5.344, 12.586], [4.229, 9.35, 10.739], [9.097, 10.41, 7.404], [0.676, 3.655, 11.773], [2.568, 8.235, 5.444], [3.531, 0.903, 12.321], [8.727, 3.839, 7.073], [0.552, 10.046, 11.927], [7.193, 1.131, 9.585], [7.56, 3.459, 5.983], [9.178, 7.502, 10.562], [10.188, 4.301, 6.435], [7.129, 2.809, 11.68], [1.618, 2.688, 5.594], [0.97, 7.788, 8.797], [1.561, 6.301, 8.948], [10.125, 0.765, 11.397], [4.386, 8.223, 7.521], [0.365, 2.084, 11.915], [6.209, 0.022, 7.44], [9.95, 0.744, 9.812], [0.701, 8.116, 7.262], [10.209, 9.089, 5.244], [0.684, 4.113, 10.229], [3.435, 4.722, 11.73], [6.171, 10.5, 5.81], [0.667, 1.459, 7.7], [8.457, 6.059, 10.345], [4.74, 3.794, 12.094], [4.089, 7.08, 10.04], [5.818, 1.536, 5.348], [7.659, 10.104, 5.234], [1.819, 3.884, 7.95], [4.148, 8.184, 5.898], [5.887, 1.155, 8.55], [1.2, 8.951, 5.958], [4.926, 4.071, 5.795], [9.696, 1.158, 8.29], [5.078, 9.391, 5.309], [10.049, 4.505, 12.468], [6.288, 4.191, 11.622], [1.77, 10.483, 5.97], [5.759, 2.565, 7.759], [6.946, 8.056, 19.961], [4.445, 2.664, 23.173], [0.445, 9.668, 21.585], [7.437, 6.217, 18.187], [9.129, 8.057, 16.487], [5.589, 9.563, 19.341], [7.111, 7.914, 22.07], [10.202, 5.004, 18.3], [4.448, 6.163, 23.172], [3.302, 0.915, 23.595], [1.087, 2.54, 17.56], [5.744, 7.912, 23.542], [4.602, 6.216, 16.549], [0.447, 6.166, 21.584], [5.696, 9.667, 21.586], [9.364, 9.972, 18.735], [0.492, 4.414, 23.539], [8.221, 2.664, 21.781], [8.224, 6.164, 21.779], [4.408, 4.233, 16.882], [6.803, 9.445, 17.768], [9.979, 7.593, 19.366], [4.582, 4.744, 18.937], [5.848, 6.207, 19.428], [8.826, 3.579, 16.534], [3.349, 8.371, 15.471], [8.552, 4.414, 23.592], [0.937, 6.204, 19.386], [5.693, 2.665, 21.586], [3.303, 7.915, 23.594], [5.41, 3.481, 15.276], [1.929, 7.93, 19.945], [0.442, 2.663, 21.582], [9.697, 2.663, 23.169], [3.301, 4.415, 23.597], [6.147, 8.72, 14.914], [5.743, 4.413, 23.542], [9.7, 9.663, 23.173], [6.219, 0.952, 19.765], [9.696, 6.163, 23.17], [0.495, 0.915, 23.542], [8.314, 4.268, 18.323], [1.86, 4.414, 22.069], [2.973, 9.665, 21.782], [5.757, 10.19, 16.136], [5.696, 6.164, 21.585], [4.333, 9.984, 17.75], [9.11, 2.767, 19.319], [1.898, 6.364, 17.585], [8.554, 0.916, 23.597], [4.447, 9.664, 23.171], [7.11, 0.914, 22.071], [1.857, 1.308, 14.905], [0.61, 9.521, 19.396], [8.416, 8.259, 18.3], [4.224, 0.65, 15.283], [2.97, 2.665, 21.784], [2.974, 6.163, 21.782], [5.53, 2.801, 19.372], [5.743, 0.916, 23.544], [1.86, 0.914, 22.067], [3.136, 7.941, 17.463], [10.125, 5.728, 14.962], [8.222, 9.665, 21.789], [1.862, 7.914, 22.068], [6.904, 4.36, 19.98], [8.553, 7.912, 23.596], [0.494, 7.916, 23.541], [7.109, 4.414, 22.068], [1.631, 4.362, 19.991], [8.642, 5.216, 13.555], [0.525, 2.714, 19.44], [7.163, 8.971, 12.895], [0.669, 4.35, 16.408], [7.086, 1.069, 15.623], [4.75, 7.036, 14.548], [2.8, 3.913, 15.756], [1.733, 9.443, 17.678], [0.035, 7.447, 11.554], [7.925, 3.549, 14.224], [2.596, 1.018, 17.09], [3.662, 6.184, 12.354], [5.252, 8.017, 12.551], [4.543, 7.716, 18.977], [4.078, 2.398, 18.043], [8.438, 7.323, 13.753], [0.582, 8.709, 14.382], [1.453, 0.896, 19.849], [3.574, 2.446, 14.142], [2.355, 9.919, 14.096], [7.22, 2.863, 15.732], [6.508, 3.33, 17.612], [9.858, 7.586, 14.952]]}, "run_times": ["melt and quench of 2 cells with the learned potential PET-MAD, 64 runs (165 atoms): 2,120 to 9,281 s each on 4 vCPUs (AMD EPYC, Intel Xeon).", "r²SCAN relaxation, 128 runs (165 atoms): 113 to 1,138 s each on 16 vCPUs (AMD EPYC, Intel Xeon).", "HSE06 single point, 4 runs (165 atoms): 720 to 931 s each on 16 vCPUs (Intel Xeon)."]}